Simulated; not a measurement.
{"formula": "GdTc3O12", "space_group": "R3c", "property": "relaxed structure and formation energy", "method": {"name": "r²SCAN", "program": "dft", "known_error": "On oxides and halides in our tests, it missed measured formation enthalpies by 0.07 eV per atom and volumes by 1% on average. Its competing phases and elements may have used any of our builds. Put on one zero, their energies agreed within 0.13 meV per atom in nine of ten, but about one magnetic run in fifty ended in another state."}, "notes": ["The hull is built from a list of measured and predicted phases of these elements, in the same method. Most of those were relaxed by a learned potential and then loosely by DFT, which in a few left the potential's cell as it was.", "In our tests the cohesive energies of 22 transition metals missed by 0.4 eV per atom on average, and a compound carries its elements' errors in proportion.", "The density takes Tc's mass number as 98.", "A label such as O1 counts that element's sites, in the structure's order.", "The formation energy is relative to ferromagnetic hcp Gd, hcp Tc and O₂ molecules.", "Technetium has no stable isotope, so this crystal is radioactive.", "The gap in r²SCAN is typically 20 to 30% too narrow, by our tests.", "r²SCAN can choose the wrong magnetic order, or give one to a crystal that really has none."], "caution": "Some of these results are doubtful; see the notes after them.", "values": {"formation_energy_eV_per_atom": -1.84, "energy_above_hull_meV_per_atom": 0, "cohesive_energy_eV_per_atom": 5.4, "band_gap_eV": 3.78, "gap_is_direct": true, "least_direct_gap_eV": 3.78, "density_g_per_cm3": 3.09, "volume_Å3_per_atom": 21.62, "magnetic_order": "ferromagnetic", "kind_of_order_is_decided_in_this_method": false, "net_moment_μB_per_formula_unit": 7.0, "dimensions_of_bonding": 3, "is_polar": true, "nearest_neighbours_Å": {"Tc–O": 1.68, "Gd–O": 2.27}, "neighbours": {"Gd": "6 O (3 at 2.27 and 3 at 2.30 Å) [GdO₆ octahedron, angles 80 to 106°]", "Tc": "4 O (2 at 1.68, 1 at 1.74 and 1 at 1.75 Å) [TcO₄ tetrahedron]", "O1": "1 Tc at 1.74 Å and 1 Gd at 2.30 Å", "O2": "1 Tc at 1.68 Å", "O3": "1 Tc at 1.68 Å", "O4": "1 Tc at 1.75 Å and 1 Gd at 2.27 Å"}, "shortest_distances_of_other_pairs_Å": {"Gd–Tc": 3.84}, "lowest_mixture_of_other_formulas": [{"formula": "GdTc2O8", "space_group": "Fm-3m", "share_of_atoms": 0.688, "formation_energy_eV_per_atom": -2.017, "structure_is_by_analogy": true}, {"formula": "Tc2O7", "space_group": "Pbca", "share_of_atoms": 0.281, "formation_energy_eV_per_atom": -1.381, "structure_is_from": "the Materials Project"}, {"formula": "O2", "space_group": "C2/m", "share_of_atoms": 0.031, "formation_energy_eV_per_atom": -0.028, "structure_is_from": "the Materials Project"}], "energy_above_that_mixture_meV_per_atom": -64}, "structure": {"cell": {"a": 10.598, "c": 21.34}, "sites": [["Gd", "6a", 0, 0, 0], ["Tc", "18b", 0.0419, 0.2663, 0.1402], ["O", "18b", 0.0067, 0.1665, 0.071], ["O", "18b", 0.1215, 0.2071, 0.1914], ["O", "18b", 0.0886, 0.3094, 0.8387], ["O", "18b", 0.1607, 0.4516, 0.1251]], "relaxed_in": "r²SCAN", "before_relaxation": {"source": "a guess, made by putting other elements into another crystal's structure, and relaxing or resizing it with learned potentials", "space_group": "R3c", "cell": {"a": 9.915, "c": 25.943}, "sites": [["Gd", "6a", 0, 0, 0], ["Tc", "18b", 0.005, 0.2766, 0.1116], ["O", "18b", 0.0234, 0.194, 0.0542], ["O", "18b", 0.0249, 0.1826, 0.1619], ["O", "18b", 0.0745, 0.2365, 0.7812], ["O", "18b", 0.1492, 0.4728, 0.1165]]}}, "notes_on_the_results": {"notes": ["DFT reaches this structure both by itself and after a learned potential has taken the relaxation's first steps. No distortion of lower symmetry was looked for, except any that an order of spins or orbitals brings, so the crystal may be unstable against one.", "Another state ties with parallel spins, which are shown by convention.", "The crystal's relaxation moved far from the starting structure.", "Through its 6 O, Gd shares corners with 6 Tc. Through its 4 O, Tc shares corners with 2 Gd.", "Another structure of this formula, one built by analogy with a form of ErRe₃O₁₂, in space group Cc, lies 3 meV per atom below the crystal, which counts as a tie, and its volume is about 5% smaller.", "The magnetic order is undecided, since the lowest states are too close to rank with confidence. The spins lie 7.1 Å or more apart and hardly couple, so they would be paramagnetic at all but the lowest temperatures.", "The band gap is direct, at Γ. Both edges of the gap belong to the majority spin."]}, "run_times": {"relaxation_and_ground_state": ["The learned potential PET-OMat, first guess at the structure, which DFT may not use (32 atoms): 13 s on 4 vCPUs (AMD EPYC).", "r²SCAN single point, 2 runs (32 atoms, 16 k-points, spin-polarised): 48 to 83 s each on 4 vCPUs (Intel Xeon).", "r²SCAN single point, 12 runs (spin-polarised): from 8 s (32 atoms, 32 k-points, light settings) to 1.7 min (64 atoms, 32 k-points, light settings) on 16 vCPUs, summing to 8.7 min.", "r²SCAN relaxation, 4 runs (32 atoms, spin-polarised): from 21 s (16 k-points, 2 steps) to 82 s (2×2×2 k-mesh, 10 steps) on 16 vCPUs (Intel Xeon), summing to 3.4 min.", "r²SCAN single point with band energies, 2 runs (32 atoms, 4×4×4 k-mesh, spin-polarised): 53 s (bands at 4 k-points) and 80 s (bands at 25 k-points) on 16 vCPUs (Intel Xeon).", "Together these used 4.0 vCPU-hours."]}}